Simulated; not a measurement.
{"title": "A matched pair for the selective deposition of Mo: MoF₆, with no inhibitor, on Mo(110) and on La₂O₃", "precursor": "MoF₆ [molybdenum hexafluoride]", "co-reactant": "H₂ [hydrogen]", "series": ["Selective deposition: each precursor, with no inhibitor, on two surfaces. The first is bare Mo(110), and the second is hydroxylated hexagonal La₂O₃(0001), with 10.0 OH per nm²", "Selective deposition: MoF₆ [molybdenum hexafluoride], with no inhibitor, on two surfaces. The first is bare Mo(110), and the second is each member in turn"], "method": "Plane-wave PAW DFT, on periodic slabs. Learned potentials quenched any glass and proposed the poses and paths, and r²SCAN+rVV10 refined the lowest, so it gives the structures, bond lengths and charges. The other functionals' energies are single points on those structures, with hybrids only where the slab has a gap. A lower pose or path may exist, and only a few sorts of first reaction were searched.", "known_errors": "Such calculations failed our test of whether they predict a measured selectivity. A kinetic rule, which we fixed beforehand, turned their energies into a call of growth on one surface, on the other, or with no selectivity. It was right for 22 of 50 published cases (44%), where always saying “no selectivity” is right for 25. Of the 25 selective cases it got 6 and had 3 backwards, and it called 9 of the other 25 selective. Where all the functionals agreed it was right for 19 of 38. On 24 further cases it got 11, as does that same guess. This tests the slabs, the energies and that rule together, and says nothing of any one energy's accuracy. The simpler comparisons of rates that are given here weren't tested themselves, and neither they nor the methods' agreement should be read as a forecast of whether or where a film grows. Each surface is one small, ideal patch, which is taken to stay as it is. A rate is that of the most reactive site that was found, however scarce, so a face with few such sites can seem as reactive as one with many. Steps, grain boundaries, dirt, later reactions, the precursor's decomposition in the gas and the growth of nuclei are left out, so a ratio of first steps' rates isn't a film's selectivity. This method's transition states missed our check against measurements: r²SCAN+rVV10 put 18 of 19, mostly of small molecules on silicon and metals, lower against the gas than experiments do, and was off by 0.38 eV on average (76% of their mean size, or 3.7 decades in a rate at 250 °C), and rev-vdW-DF2 by 0.30 eV (59%). A second check judged r²SCAN+rVV10's mean errors by pass marks that we fixed beforehand. Its measurements are mostly of small molecules, and its desorptions mostly of weakly bound ones, near 200 K. The 55 free-energy barriers to desorption from metals were 22% off, mostly too high, which passes, but is no better than guessing one value for all (rev-vdW-DF2 was 30% off, mostly too low, and misses). Without Au and Ag r²SCAN+rVV10's error is 32%, which would miss. The 31 on bare oxides and graphite were 18% off, which passes (rev-vdW-DF2 was 29% off, and misses). The 20 prefactors of desorption were 1.5 decades off, mostly too high, which only just passes, but is no better than guessing one value for all. The 16 free-energy barriers to a first reaction on metals were 26% off, mostly too low, which misses (rev-vdW-DF2 was 26% off, mostly too low, and misses). The 14 free-energy barriers to a layer's decomposition on metals were 51% off, mostly too high, which misses, and is no better than guessing one value for all (rev-vdW-DF2 was 50% off, and misses). The worst was four times too high, in a perfect layer that left its fragments no free site, and 3 more layers gave no value. The 10 chances that a precursor reacts at a collision were 4.2 decades off, too high in 8, which misses, and is no better than guessing one value for all (rev-vdW-DF2 was 4.0 decades off, too high in 8, and misses). About half of those references are our estimates from the dose that saturates a face, whereas the calculation is for its best site. The 12 chances that H₂ or CH₄ reacts at a collision with a metal were 1.6 decades off, too high in 12, which passes (rev-vdW-DF2 was 1.0 decades off, too high in 10, and passes). The 43 full layers' densities were 27% off, which misses. On metals the outcome was right for 42 of 43 molecules that react on heating, and 18 of 27 that leave whole, which misses. Another 5 of its slowest cases hadn't ended. No rate was checked for a precursor of Mo, Ru or Hf, on a native oxide, or for any precursor on a layer. The La₂O₃ slab isn't in its lowest form. The values here count from the slab as it was prepared, unless they say otherwise. We didn't test whether a state has taken a lower form.", "definitions": "Energies are electronic ones, in eV, with no zero-point term. A binding energy, a top and a reaction energy count from the surface and the molecule apart, and are negative where they lie lower. A reaction's top is its highest saddle, or what stands in for one, and its products may lie higher still. Its barrier is that top above the whole molecule's bound state, as it's given. No barrier was searched between that state and the gas or a path's start, so the desorption barrier is taken as the binding's size. A reaction's values are those of the site where its path was followed, and its product may lie lower at another. A table of the fastest reaction's rates takes each method's own fastest at each temperature. A star marks what is bound to the surface, and ·H a molecule or ligand that has taken up a hydrogen.", "rates": {"about": "Rates are by transition-state theory, from each named method's energies on r²SCAN+rVV10's structures, with a value for each temperature. The spread is the range of the methods' logarithms. rev-vdW-DF2 and optB88-vdW are close kin, so their agreement shows little. Gases are ideal, with their translation, rigid rotation, symmetry number and spin. Calculated vibrations are r²SCAN+rVV10's harmonic ones, of the whole molecule and of the surface's light atoms that it engages. A small imaginary one counts as real, and any under 50 cm⁻¹ is raised to that. Estimated vibrations come from a rule of ours, which turns a gas's rigid motions into soft vibrations and is fitted to calculated ones, so their prefactors are only typical ones. On 919 calculated states, most of them outside that fit, it misses the free energy's thermal part by 12% on average (about 13-fold in a rate at 280 °C), and by far more with bulky ligands, so it's shifted to match a like calculated state where there is one. Every site is taken to cover 0.2 nm², to match the calculated one, to ignore its neighbours and to trap each molecule that strikes it while it's empty. Desorption follows from that by detailed balance. “At once” marks a constant over kT/h, about 10¹³ s⁻¹, where this theory fails and no spread is given. A reaction's rate is how fast an unreacted site is converted for good, if that were its only reaction. A product can fall back until its by-product leaves, or until a further step uses it up, which is assumed to take a second. Only the time that a site spends unreacted is counted, so a rate can exceed that step's. A reaction with no barrier, whose product lies below the bound molecule, is taken straight from the gas, with no wait as that molecule, so its rate is an upper limit. An H atom that splits off an arriving molecule on a metal is assumed not to return. The rate includes the wait for a molecule, so it can't exceed the collisions, and methods that all reach that limit may still differ on the barrier. Tunnelling, other conformers and a weakly bound molecule's free gliding are left out, so the spread isn't the whole error. These are single steps on an ideal face, and not rates of growth.", "celsius": [250, 400, 550], "pressures_Pa": {"precursor": 10, "co-reactant": 100}}, "surfaces": {"Mo(110)": {"is": "bare Mo(110)", "work_function_eV": {"r²SCAN+rVV10": 4.74}}, "La₂O₃": {"is": "hydroxylated hexagonal La₂O₃(0001), with 10.0 OH per nm²", "note": "The ending has many forms. This is the lowest that a search found in this cell, and an adsorbate may bring about a lower one.", "slab's_band_edges_from_the_vacuum_eV": {"r²SCAN+rVV10": {"highest_filled": -4.61, "lowest_empty": -0.85}, "HSE06-D3(BJ)": {"highest_filled": -5.22}}}}, "precursor_on_the_clean_surfaces": {"Mo(110)": {"cell": "1.12 nm², 64 atoms before the gas, 3×3 k-points and 570 eV", "whole_molecule": {"held_by": "4 bonds between its F and the face's Mo and 2 bonds between its Mo and the face's Mo", "shortest_distances_Å": {"its F to the face's Mo": 2.07, "its Mo to the face's Mo": 3.21}, "its_most_stretched_bond": "Mo–F, by 13%", "bader_charge_of_the_bound_molecule_e": -1.64, "binding_energy_eV": {"r²SCAN+rVV10": -3.39, "rev-vdW-DF2": -2.59, "optB88-vdW": -2.79, "spread": "0.80 eV (24%)"}, "vibrations": "calculated", "desorption": {"log10_prefactor_per_second_at_400_C": 15.7, "log10_rate_constant_per_second": {"r²SCAN+rVV10": [-15.9, -8.8, -4.3], "rev-vdW-DF2": [-8.1, -2.8, 0.6], "optB88-vdW": [-10.0, -4.3, -0.7], "spread": [7.8, 6.0, 4.9]}}}, "fastest_reaction_by_r²SCAN+rVV10_at_400_C": {"equation": "MoF₆ → MoF₄* + F* + F*", "doubts": ["Some of these results are doubtful; see the notes after them."], "sort": "a reaction in which its Mo–F bond parts", "bader_charge_of_the_gas's_atoms_at_its_end_e": -3.02, "vibrations": "calculated", "notes_on_the_results": {"doubts": ["No barrier was found on the path to its product, so its rate is an upper limit.", "Its reaction energy is that of a lower form of the product, to which no way was calculated."]}}, "other_reactions": [{"equation": "MoF₆ → MoF₄* + F* + F*, in which further bonds part too", "doubts": ["Some of these results are doubtful; see the notes after them."], "notes_on_the_results": {"doubts": ["Bonds other than its own changed too, and the energies include that.", "Its reaction energy is that of a lower form of the product, to which no way was calculated."]}}]}, "La₂O₃": {"cell": "1.20 nm², 108 atoms before the gas, 1×1 k-points and 570 eV", "doubts": ["Some of these results are doubtful; see the notes after them."], "whole_molecule": {"held_by": "1 bond between its Mo and the face's O, 3 bonds between its F and the face's La and 5 hydrogen bonds between its F and the face's H", "shortest_distances_Å": {"its Mo to the face's O": 1.76, "its F to the face's La": 2.55, "its F to the face's H": 1.76}, "its_most_stretched_bond": "Mo–F, by 12%", "bader_charge_of_the_bound_molecule_e": -0.82, "binding_energy_eV": {"r²SCAN+rVV10": -3.59, "rev-vdW-DF2": -3.1, "optB88-vdW": -3.29, "HSE06-D3(BJ)": -3.62, "ωB97M-V": -3.54, "spread": "0.52 eV (14%)"}, "vibrations": "calculated", "desorption": {"log10_prefactor_per_second_at_400_C": 18.7, "log10_rate_constant_per_second": {"r²SCAN+rVV10": [-14.6, -7.2, -2.5], "rev-vdW-DF2": [-9.9, -3.5, 0.5], "optB88-vdW": [-11.7, -4.9, -0.6], "HSE06-D3(BJ)": [-15.0, -7.4, -2.7], "ωB97M-V": [-14.2, -6.8, -2.2], "spread": [5.1, 3.9, 3.2]}}}, "fastest_reaction_by_r²SCAN+rVV10_at_400_C": {"equation": "MoF₆ → MoF₅* + F*", "doubts": ["Some of these results are doubtful; see the notes after them."], "sort": "scission of its Mo–F bond", "lengths_at_its_top_Å": {"Mo–F, parting": 2.44, "Mo–O, forming": 1.75, "F–La, forming": 3.56}, "bader_charge_of_the_gas's_atoms_at_its_end_e": -0.86, "barrier_eV": {"rev-vdW-DF2": 0.78, "optB88-vdW": 0.75, "HSE06-D3(BJ)": 0.9}, "vibrations": "calculated", "log10_prefactor_per_second_at_400_C": 14.6, "notes_on_the_results": {"doubts": ["By r²SCAN+rVV10 at 400 °C its product mostly falls back, so its rate rests on the assumed further step, and would be higher if that is quicker."]}}, "other_reactions": [{"equation": "O–H* + MoF₆ → O–MoF₅* + HF, with that O pulled off the face in the product's settled form", "doubts": ["Some of these results are doubtful; see the notes after them."], "r²SCAN+rVV10": {"reaction_energy_with_the_by_product_in_the_gas_eV": -2.27, "the_same_with_the_product_settled_to_a_lower_form_which_the_rates_do_not_use_eV": -2.38}, "notes_on_the_results": {"doubts": ["Its saddle is DFT's version of a proposed path's top, and wasn't joined to the reactants and the product, so a higher one may lie on the way."]}}], "notes_on_the_results": {"doubts": ["One of the face's protons moved to, or well towards, another atom under the bound molecule. The binding includes that, and no barrier to it was searched for."]}}}, "co_reactant_on_the_clean_surface": {"Mo(110)": {"cell": "1.12 nm², 64 atoms before the gas, 3×3 k-points and 510 eV", "whole_molecule": {"held_by": "2 bonds between its H and the face's Mo", "shortest_distances_Å": {"its H to the face's Mo": 1.88}, "its_most_stretched_bond": "H–H, by 17%", "bader_charge_of_the_bound_molecule_e": -0.17, "binding_energy_eV": {"r²SCAN+rVV10": -0.5, "rev-vdW-DF2": -0.4, "optB88-vdW": -0.35, "spread": "0.15 eV (30%)"}, "vibrations": "calculated", "desorption": {"log10_prefactor_per_second_at_400_C": 14.4, "log10_rate_constant_per_second": {"r²SCAN+rVV10": [10.2, 11.2, 11.7], "rev-vdW-DF2": [11.1, 11.9, 12.3], "optB88-vdW": [11.6, 12.3, 12.6], "spread": [1.4, 1.1, 0.9]}}}, "fastest_reaction_by_r²SCAN+rVV10_at_400_C": {"equation": "H₂ → H* + H*", "doubts": ["Some of these results are doubtful; see the notes after them."], "sort": "scission of its H–H bond", "lengths_at_its_top_Å": {"H–H, parting": 1.06}, "bader_charge_of_the_gas's_atoms_at_its_end_e": -0.98, "barrier_eV": {"r²SCAN+rVV10": 0.05, "rev-vdW-DF2": 0.07, "optB88-vdW": 0.08, "spread": "0.03 eV"}, "top_eV": {"r²SCAN+rVV10": -0.45, "rev-vdW-DF2": -0.34, "optB88-vdW": -0.27, "spread": "0.18 eV (40%)"}, "reaction_energy_eV": {"r²SCAN+rVV10": -1.62, "rev-vdW-DF2": -1.41, "optB88-vdW": -1.33, "spread": "0.29 eV (18%)"}, "vibrations": "calculated", "log10_prefactor_per_second_at_400_C": 13.0, "notes_on_the_results": {"doubts": ["By r²SCAN+rVV10 at 400 °C its H could return within a second, so its rate holds only if that H is carried off."]}}, "log10_rate_of_the_fastest_reaction_per_site_per_second": {"r²SCAN+rVV10": [6.2, 6.2, 6.1], "rev-vdW-DF2": [6.2, 6.1, 6.0], "optB88-vdW": [6.2, 6.0, 5.9], "spread": [0.0, 0.2, 0.2]}}}, "comparison": {"about": "These are calculated steps on ideal slabs, and no forecast of whether or where a film grows, even where the methods agree. A rule that we built on such steps called 22 of 50 published cases of selective deposition rightly (44%), where always saying “no selectivity” gets 25. What follows comes from the same states as the rates above. The precursor's uptake is how often an empty site gains it for at least a second. Where the bound molecule stays that long, every collision is assumed to count, less any that a calculated saddle before that state turns back. Otherwise it's the collisions times the chance of its likeliest reaction that leaves its central atom there. It has a range where a product can fall back or carry that atom off, or where the whole molecule, if it ignored its neighbours, would fill most sites but leaves within a second, as the further step that uses that state up takes a second or no time. Where r²SCAN+rVV10 has a by-product leave within that second, its calculated exit is the further step, and gives no range.", "log10_of_the_precursor's_uptake_on_Mo(110)_over_that_on_La₂O₃": {"r²SCAN+rVV10": [0.0, 0.0, 0.0], "rev-vdW-DF2": [0.0, 0.0, 0.0], "optB88-vdW": [0.0, 0.0, 0.0], "spread": [0.0, 0.0, 0.0]}, "at_400_C": "By r²SCAN+rVV10, on Mo(110) the precursor binds by 3.4 eV and stays, and is assumed to be taken up at every collision, which is an upper limit, as any barrier on its way in is left out. On La₂O₃ the precursor binds by 3.6 eV and stays, and is assumed to be taken up at every collision, which is an upper limit, as any barrier on its way in is left out. Its calculated uptake is within tenfold on the two by all 3 methods. It's over 1 s⁻¹ on both by all 3 methods."}, "run_times": {"about": "Measured hours of all the calculations that this pair draws on, most of which other records share. A card is a GPU.", "programs": ["dft", "dft", "PET-MAD-S 1.6.0", "simple-dftd3 1.7"], "r²SCAN+rVV10": {"core_hours": 1251.16}, "rev-vdW-DF2": {"core_hours": 44.31}, "optB88-vdW": {"core_hours": 60.68}, "HSE06-D3(BJ)": {"core_hours": 25.24}, "ωB97M-V": {"core_hours": 11.11}, "searches, and other runs": {"core_hours": 112.31, "card_hours": 0.12}}}